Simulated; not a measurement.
{"formula": "YNi4In", "space_group": "F-43m", "property": "surface energy and work function", "of": {"face": "(1 1 0)", "termination": "half a plane of Ni, with YNi2In at 1.25 Å beneath it as cut"}, "method": {"name": "r²SCAN on a slab", "program": "dft", "known_error": "In our r²SCAN tests, work functions were 0.2 eV too low on average and up to 0.7 (37 faces of 16 crystals), and five elements' mean surface energies within 21% of measurement; compounds' are untested."}, "notes": ["The slab has no spin, so any moment that Ni would take up at the face is left out.", "The surface stress is rough: in our test on one face of a metal, it went from 0.8 to 1.9 N/m with the mesh and the thickness.", "The cut leaves half of one plane on each side, and a face that ends in a whole plane can have very different values.", "The cut breaks 23.2 Ni–In (2.89 Å), 17.4 Ni–Ni (2.45 Å), 17.4 Y–Ni (2.90 Å) and 5.8 Y–In (3.03 Å) bonds per nm², for the two new faces together.", "The slab is bare and stoichiometric. A learned potential (PET-OMat) chose its cut and starting positions, from which r²SCAN relaxed it. A reconstruction may have been missed, and no other thickness was tried."], "values": {"surface_energy_J_per_m2": 1.77, "work_function_eV": 4.02, "tensile_surface_stress_averaged_over_directions_N_per_m": 1.9, "outer_atoms_move_out_from_slab_middle_A": {"Ni": -0.33}}, "structure": {"cell": {"a": 6.989}, "sites": [["Y", "4a", 0, 0, 0], ["Ni", "16e", 0.6238, 0.6238, 0.6238], ["In", "4c", 0.25, 0.25, 0.25]], "relaxed_in": "r²SCAN", "starting_structure": "a calculated one from the Materials Cloud three-dimensional crystals database, as copied in the data set Massive Atomic Diversity", "slab": {"atoms": 30, "thickness_A": 12.4, "surface_cell": {"a": 4.94, "b": 6.99, "gamma": 90.0}}}, "ground_state": {"method": "r²SCAN", "program": "dft", "energy_above_hull_meV_per_atom": 0, "magnetic_order": "none"}, "notes_on_the_results": {"notes": ["Another cut of this face gives 1.76 J/m², as the mean of its two sides."]}, "run_times": {"this_property": ["The learned potential PET-OMat, first guess at the structure, which DFT may not use (6 atoms): 7 s on 4 vCPUs (AMD EPYC).", "The learned potential PET-OMat, screening and relaxations of candidate slabs, 3 runs (at most 112 atoms): from 64 s (1 face) to 2.6 min (7 faces) on 16 vCPUs, summing to 5.0 min.", "r²SCAN relaxation in a fixed cell, 6 runs (cell with vacuum): from 13 s (24 atoms, 64 k-points, 4 steps) to 3.3 min (48 atoms, 40 k-points, 4 steps) on 16 vCPUs, summing to 9.4 min.", "r²SCAN single point, 8 runs: from 21 s (12 atoms, 1,216 k-points) to 2.6 min (12 atoms, 1,309 k-points) on 16 vCPUs, summing to 8.9 min.", "r²SCAN single point, 3 runs (6 atoms): from 2.1 min (2,057 k-points) to 3.9 min (2,376 k-points) on 4 vCPUs (Intel Xeon), summing to 8.3 min.", "Together these used 6.8 vCPU-hours.", "These runs were for 6 cuts of its faces together."]}}